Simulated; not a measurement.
{"formula": "Ba2AuP", "space_group": "Fm-3m", "property": "lattice thermal conductivity", "of": {"temperature_K": 300}, "method": {"name": "the phonons' Boltzmann equation with three-phonon, four-phonon and isotope scattering, and wave-like tunnelling between branches, on forces from r²SCAN+rVV10", "program": "The DFT code, phono3py 4.13 and FourPhonon 1.3, with our own scripts for the force constants", "known_error": "In our test of r²SCAN near 300 K on 44 crystals that are bonded in three dimensions, it lay typically 13% above single crystals' measured values and 50% above polycrystals', and one in ten was off by a factor of 2."}, "notes": ["The crystal is taken as perfectly ordered, and any mixing of its elements on one kind of site, as in a solid solution, would usually lower the conductivity, and greatly if their masses differ widely.", "The conductivity is a mean over directions, for the perfect lattice as it is at 0 K, whether or not that survives to this temperature.", "The force constants were fitted to the forces in 72 randomly displaced supercells, with Born charges found by perturbation theory with r²SCAN.", "The strongest bonds set the cubic forces' share, which says little of a loosely held atom.", "The carriers' medians are weighted by the heat that each mode carries, and that of the free path needn't be the product of the other two. These medians follow whichever modes still carry the heat, so more scattering can raise them.", "Branches are counted from the lowest at each wavevector.", "The phonons' mesh has 3,375 wavevectors, and a listed mode's share of the heat is that of all its equivalent wavevectors together. The modes nearest Γ also stand for the longer waves that the mesh misses, so their shares, and those of the lowest frequencies, depend on the mesh.", "Tunnelling between branches is in the conductivity, and is left out of the shares of the heat and of the medians.", "Wavevectors q are in the reciprocal axes of the conventional cell.", "The values leave out spin–orbit coupling."], "caution": "The crystal's structure or ground state is in some doubt; see the notes after the results.", "structure": {"cell": {"a": 7.822}, "sites": [["Ba", "8c", 0.25, 0.25, 0.25], ["Au", "4a", 0, 0, 0], ["P", "4b", 0.5, 0.5, 0.5]], "relaxed_in": "r²SCAN+rVV10", "starting_structure": "a calculated one from the Alexandria database"}, "values": {"conductivity_W_per_m_K": 1.3, "isotopically_pure_conductivity_W_per_m_K": 1.3, "conductivity_in_100_nm_grains_W_per_m_K": 1.1, "frequency_below_which_heat_is_carried_in_100_nm_grains_cm-1": {"50%": 64, "90%": 113}, "percent_of_heat_by_the_lowest_three_branches_in_100_nm_grains": 36, "lattice_thermal_diffusivity_mm2_per_s": 0.94, "isochoric_heat_capacity_MJ_per_m3_K": 1.36, "heat_carriers": {"median_free_path_nm": 5.3, "median_speed_km_per_s": 1.4, "median_lifetime_ps": 4.3, "percent_of_heat_capacity_that_carries_half_the_heat": 6.2}, "frequency_below_which_heat_is_carried_cm-1": {"50%": 59, "90%": 106}, "percent_of_heat_by_frequency_cm-1": {"0 to 20": 22, "20 to 40": 19, "40 to 60": 9, "60 to 80": 30, "80 to 100": 8, "100 to 120": 4, "120 to 140": 0, "140 to 160": 1, "160 to 180": 3, "over 180": 3}, "percent_of_heat_by_branch": {"1": 12, "2": 17, "3": 16, "4": 7, "5": 14, "6": 14, "7 to 12": 20}, "modes_that_carry_the_most_heat": [{"branch": 3, "at": "q = (2/15, 0, 0)", "equivalent_wavevectors": 6, "frequency_cm-1": 19, "speed_km_per_s": 3.2, "lifetime_ps": 46, "percent_of_heat": 4.1}, {"branch": 3, "at": "q = (1/15, 1/15, 1/15)", "equivalent_wavevectors": 8, "frequency_cm-1": 16, "speed_km_per_s": 3.1, "lifetime_ps": 28, "percent_of_heat": 3.3}, {"branch": 2, "at": "q = (2/15, 2/15, 0)", "equivalent_wavevectors": 12, "frequency_cm-1": 16, "speed_km_per_s": 1.8, "lifetime_ps": 67, "percent_of_heat": 3.1}, {"branch": 1, "at": "q = (1/15, 1/15, 1/15)", "equivalent_wavevectors": 8, "frequency_cm-1": 10, "speed_km_per_s": 1.9, "lifetime_ps": 66, "percent_of_heat": 3.0}, {"branch": 2, "at": "q = (1/15, 1/15, 1/15)", "equivalent_wavevectors": 8, "frequency_cm-1": 10, "speed_km_per_s": 1.9, "lifetime_ps": 66, "percent_of_heat": 3.0}, {"branch": 3, "at": "q = (1/5, 1/15, 1/15)", "equivalent_wavevectors": 24, "frequency_cm-1": 30, "speed_km_per_s": 2.7, "lifetime_ps": 11, "percent_of_heat": 2.2}, {"branch": 3, "at": "q = (2/15, 2/15, 0)", "equivalent_wavevectors": 12, "frequency_cm-1": 25, "speed_km_per_s": 2.9, "lifetime_ps": 13, "percent_of_heat": 1.6}, {"branch": 2, "at": "q = (1/5, 1/15, 1/15)", "equivalent_wavevectors": 24, "frequency_cm-1": 17, "speed_km_per_s": 1.6, "lifetime_ps": 18, "percent_of_heat": 1.3}], "heat_capacity_weighted_anharmonic_linewidth_percent_of_frequency": 3.5, "cubic_forces_at_classical_thermal_displacements_percent_of_harmonic": 23, "four_phonon_percent_of_heat_carrying_phonons_scattering": 15, "tunnelling_percent_of_conductivity": 8}, "ground_state": {"method": "r²SCAN+rVV10", "program": "dft", "energy_above_hull_meV_per_atom": 33, "magnetic_order": "none"}, "notes_on_the_results": {"notes": ["The conductivity would be 18% higher without four-phonon scattering, and 1% lower in the relaxation-time approximation.", "Our own correction for the longest sound waves, which phono3py's mesh samples poorly, gives 7% of the conductivity.", "The grains' walls are taken to scatter every phonon. The conductivity in grains includes 0.10 W/(m K) of tunnelling, which was calculated again with the walls' scattering added to the modes' widths.", "Tunnelling isn't calculated again for the mean values without four-phonon scattering and with one isotope of each element, but is held at 0.10 W/(m K).", "By the fitted force constants, the lowest optical mode at Γ is 66 cm⁻¹, with 61% of its kinetic energy on Au and 36% on Ba; and the lowest mode of the waves that double the cell, at L, is 38 cm⁻¹, moving the atoms mostly across the wavevector, with 78% of its kinetic energy on Au and 22% on Ba. Under 40 cm⁻¹ the fit can be off by tens of cm⁻¹, and can hide a weak instability. A mode can be low because its atoms are heavy, so these shares needn't show which atom is held most loosely.", "A separate calculation of its harmonic spectrum, by frozen waves, found no imaginary mode at its own wavevectors.", "The remaining notes are on the crystal's structure and ground state.", "An estimate puts this formula's other structure higher. It rests on a stored DFT result in the DFT code's r²SCAN, shifted by a fit to the scale of the DFT code's r²SCAN+rVV10. Only the shift depends on a structure that a learned potential relaxed.", "At its size, the gap in r²SCAN+rVV10 is typically 20 to 40% too narrow, by our tests, and can be under half the real one."]}, "run_times": {"this_property": ["Drawing of randomly displaced supercells: 1 s on 4 vCPUs (AMD EPYC).", "r²SCAN+rVV10 single point, 50 runs: from 5 s (32 atoms, 2×2×2 k-mesh) to 22 s (32 atoms, 30 k-points) on 16 vCPUs, summing to 7.7 min.", "r²SCAN+rVV10 single point, 26 runs: from 12 s (16 atoms, 12 k-points) to 25 s (24 atoms, 2×2×2 k-mesh) on 4 vCPUs (AMD EPYC), summing to 8.0 min.", "r²SCAN DFPT permittivity and Born charges with their ground state (4 atoms, 6×6×6 k-mesh, 8×8×8 k-mesh for the density and further k-points of its own for the field's response): 49 s on 4 vCPUs (AMD EPYC).", "phono3py and FourPhonon, phonon Boltzmann transport with three-phonon scattering and randomly sampled four-phonon processes, after a fit of force constants to given forces (4 atoms, 3,375 three-phonon q-points): 1.9 min on 16 vCPUs (AMD EPYC).", "Together these used 3.2 vCPU-hours."]}}